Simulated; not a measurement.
{"material": "amorphous HfSiO₄", "defect": "interstitial Au", "method": "These results are calculated by density functional theory, in the hybrid HSE06 unless a key names another functional. The film is modelled by 6 periodic cells, with no surface, which were chosen from 8 for a low energy, a wide gap and few dangling bonds. First the learned potential PET-MAD-S 1.6 quenched them from the melt at about 70 K/ps, with springs to keep hot anions from pairing. r²SCAN then aged each by keeping whichever of over 100 local disturbances lowered it, and r²SCAN+rVV10 relaxed it to zero stress. Plain r²SCAN then relaxed its atoms once more. Each site is a random hollow of a cell. The film only relaxes about the defect, and isn't melted or annealed with it, so an impurity that was there during growth may be bonded otherwise. The search can move the defect by a bond or more, and to another place at each charge. Our plane-wave PAW DFT code relaxed each charge at fixed volume and spin, first in r²SCAN (500 eV) from distorted starts and from the neighbouring charges' structures, and then in HSE06 (450 eV) from the best of those, and at some sites also from the bond that two holes make in the cell with nothing added, at Γ. Spin–orbit coupling and zero-point motion are left out. Charged cells have Kumagai and Oba's correction, and vertical levels that of Gake et al., both in our own code, with the film's dielectric constants from perturbation theory in r²SCAN, at Γ in one to three of its cells. A carrier that is trapped away from the defect gets a point charge of its own, even in a neutral cell. Where such a neutral has one pair and no spin, the defect's point charge is shifted by the dipole of the ions' moves. With a distant carrier the correction is rough, and can be off by more than the error stated below.", "known_error": "In our tests, mostly on vacancies, H and main-group guests in oxides and nitrides, a site's thermodynamic level in HSE06 moved by 0.05 eV in VASP at the same structures (root mean square), by 0.2 in a cell four times as large, and by 0.2 with 60% more starts, which moved a mean of six sites by 0.1. Most hardly moved, and a few by 1 eV or more. Those starts moved HSE06's vertical levels by 0.4 eV, and formation energies in both HSE06 and r²SCAN by 0.2, apart from two sites in Si₃N₄. Where we compared them, HSE06's gaps of such cells lay from about 1.5 eV under measured ones (SiO₂ and AlN) to about 1 over (Nb₂O₅), so whether a level near an edge is in a real film's gap isn't settled.", "check_against_measurements": "In HSE06, eleven vertical levels in amorphous oxides were 0.9 eV from measured absorption, photoemission and detrapping energies (root mean square), which misses our bar of 0.6, though an absorption also has the attraction that these leave out. The error in a change was 1.2 eV, against 2.1 for predicting none. HSE06's thermodynamic levels in two silicate glasses failed against redox potentials in melts: under 80% of pairs were in order, and changes were worse than predicting none. A melt compensates each charge and these cells don't, and the errors follow the defect's charge, by about 1 eV for each unit.", "definitions": "A level is the Fermi level at which two relaxed charges are equal in energy, whatever barrier lies between them. A vertical level keeps the atoms of its first charge, and has no attraction between electron and hole. Each method's edges are its own highest filled and lowest empty levels of the same cell with nothing added. They can be tail states, and they and the film's own traps can lie on the miscoordinated atoms that a fast quench leaves. U is the level at which a charge gains an electron less that at which it loses one. It is given only at sites where every carrier is on or beside the defect, and the spin on the Au changes in both steps with no bond between anions made or broken, so its mean needn't be the difference of the mean levels. A carrier counts as spread if under about half of it lies in a sphere of 15 atoms' volume. So small a cell can't hold a shallow, hydrogen-like state. A state with no unpaired electron is spin-restricted. Each method has its own state of each charge, which is the lowest that it found before any correction, except that one with a spread carrier has to be 0.7 eV lower to count, and one with a carrier trapped elsewhere 0.5 eV. Charges that weren't tried can be lower, as the film itself can trap further carriers. A bond is any contact within 0.45 Å of the covalent radii's sum that no third atom bridges at over 80°. But two cations, or two anions, that have two N or O neighbours in common count as bonded only if they share a filled orbital near the gap. Formation energies have the Fermi level at the method's own valence edge, and exchange atoms with fcc Au. They leave out what the glass itself gained, where undoing the defect shows a gain. If the Au held all the change, its formal valence would be the charge. An atom's spin or share is that in its Voronoi cell. Where a state lists contacts between the film's cations, two that have an N or O neighbour in common appear only if they share a filled orbital near the gap. A real bond can be missing from that list.", "charges_tried": ["+3", "+2", "+1", "0", "−1"], "site": "6 of 6", "place_angstrom": [5.21, 8.74, 9.18], "the_host_cells_atoms_by_number_of_bonds_in_r2scan": {"Hf": {"5": 3, "6": 12, "7": 3}, "O": {"2": 36, "3": 36}, "Si": {"4": 18}}, "structure_before_relaxing_made_from_the_r2scan_host": {"lattice_angstrom": [[11.503, -0.005, 0.246], [-0.005, 11.708, -0.087], [0.246, -0.087, 11.244]], "positions_angstrom": {"Hf1": [4.73, 9.12, 5.4], "Hf2": [11.22, 11.03, 1.56], "Hf3": [3.26, 10.63, 8.06], "Hf4": [6.1, 2.56, 10.02], "Hf5": [11.15, 4.14, 5.41], "Hf6": [0.31, 0.24, 9.45], "Hf7": [7.0, 9.18, 3.42], "Hf8": [7.96, 3.81, 1.02], "Hf9": [5.01, 0.48, 4.88], "Hf10": [8.44, 10.36, 5.98], "Hf11": [10.75, 2.57, 1.66], "Hf12": [3.76, 6.9, 3.51], "Hf13": [0.2, 5.58, 2.58], "Hf14": [6.19, 4.19, 4.73], "Hf15": [1.15, 3.53, 7.86], "Hf16": [9.31, 4.44, 9.1], "Hf17": [8.78, 1.14, 3.91], "Hf18": [2.84, 3.65, 4.81], "O19": [5.08, 11.12, 8.54], "O20": [7.39, 2.62, 5.31], "O21": [8.07, 10.08, 10.47], "O22": [9.92, 3.2, 11.4], "O23": [4.56, 1.51, 2.3], "O24": [4.51, 2.45, 4.93], "O25": [8.38, 10.76, 4.04], "O26": [1.13, 10.72, 4.95], "O27": [1.14, 11.14, 7.56], "O28": [5.47, 7.88, 3.83], "O29": [8.85, 7.53, 6.06], "O30": [4.18, 7.17, 1.52], "O31": [2.45, 2.82, 10.64], "O32": [10.13, 10.99, 9.15], "O33": [10.37, 10.15, 6.42], "O34": [10.85, 6.95, 7.58], "O35": [1.98, 6.53, 2.33], "O36": [0.61, 4.25, 0.92], "O37": [5.68, 4.45, 6.58], "O38": [0.27, 2.0, 8.65], "O39": [9.81, 2.66, 5.28], "O40": [4.0, 8.75, 7.37], "O41": [4.64, 1.43, 10.72], "O42": [2.02, 6.72, 7.61], "O43": [6.63, 2.12, 0.71], "O44": [2.31, 2.56, 3.18], "O45": [0.53, 8.11, 9.31], "O46": [8.84, 2.58, 2.45], "O47": [6.76, 9.24, 5.72], "O48": [8.51, 5.93, 8.13], "O49": [2.34, 0.88, 1.07], "O50": [6.34, 3.58, 2.67], "O51": [1.36, 5.11, 4.4], "O52": [9.48, 10.23, 1.32], "O53": [10.56, 0.79, 2.93], "O54": [6.78, 1.02, 3.3], "O55": [6.97, 9.44, 1.51], "O56": [10.72, 6.71, 1.57], "O57": [3.85, 10.98, 6.02], "O58": [3.78, 7.14, 5.62], "O59": [7.65, 5.52, 4.67], "O60": [10.01, 5.72, 10.44], "O61": [7.64, 3.94, 10.27], "O62": [2.98, 5.41, 11.24], "O63": [4.44, 6.16, 8.07], "O64": [8.8, 0.68, 6.1], "O65": [1.87, 8.01, 0.22], "O66": [6.29, 0.24, 6.39], "O67": [1.07, 8.8, 6.71], "O68": [2.98, 0.01, 3.55], "O69": [2.47, 0.39, 9.62], "O70": [3.12, 4.03, 7.05], "O71": [11.27, 0.98, 0.4], "O72": [0.74, 10.19, 10.8], "O73": [3.01, 9.03, 3.99], "O74": [6.84, 1.36, 8.74], "O75": [4.89, 3.74, 9.03], "O76": [7.73, 10.74, 7.99], "O77": [4.26, 5.01, 4.05], "O78": [1.16, 2.95, 5.82], "O79": [8.34, 5.67, 1.42], "O80": [8.46, 7.83, 3.58], "O81": [10.28, 5.95, 4.47], "O82": [1.17, 4.69, 9.47], "O83": [10.96, 4.36, 7.49], "O84": [5.42, 10.47, 3.91], "O85": [8.8, 7.98, 0.19], "O86": [8.98, 8.61, 8.41], "O87": [11.08, 3.72, 3.33], "O88": [8.7, 2.96, 7.78], "O89": [1.09, 10.15, 2.43], "O90": [2.82, 9.36, 9.46], "Si91": [2.98, 1.28, 2.51], "Si92": [8.6, 2.3, 6.36], "Si93": [3.53, 7.18, 7.22], "Si94": [1.56, 8.88, 10.3], "Si95": [0.46, 10.25, 6.33], "Si96": [6.07, 2.03, 2.23], "Si97": [6.41, 0.03, 7.99], "Si98": [2.75, 6.85, 0.89], "Si99": [9.26, 7.24, 7.6], "Si100": [3.07, 1.34, 10.81], "Si101": [0.71, 7.64, 7.78], "Si102": [1.84, 4.31, 10.87], "Si103": [9.43, 6.55, 0.59], "Si104": [4.55, 4.57, 7.71], "Si105": [8.79, 6.67, 4.64], "Si106": [8.82, 10.08, 9.07], "Si107": [8.27, 9.43, 0.6], "Si108": [2.06, 10.32, 3.7], "Au109": [5.21, 8.74, 9.18]}}, "gap_in_hse06_ev": 5.85, "gap_in_r2scan_ev": 4.68, "levels": [{"charges": "+3/+2", "above_valence_edge_in_hse06_ev": null, "below_conduction_edge_in_hse06_ev": null, "notes_on_hse06": ["Here there is no value, as our model of point charges can't reliably place the carriers of charge +3."]}, {"charges": "+2/+1", "above_valence_edge_in_hse06_ev": 1.09, "below_conduction_edge_in_hse06_ev": 4.76, "above_valence_edge_in_r2scan_ev": 0.38, "notes_on_hse06": ["Here a carrier lies mainly on the film's atoms beyond the defect's first neighbours at charge +2, in a trap that the film has anyway or that the defect made."]}, {"charges": "+1/0", "above_valence_edge_in_hse06_ev": 3.8, "below_conduction_edge_in_hse06_ev": 2.05, "above_valence_edge_in_r2scan_ev": 2.9}, {"charges": "0/−1", "above_valence_edge_in_hse06_ev": 3.05, "below_conduction_edge_in_hse06_ev": 2.8, "above_valence_edge_in_r2scan_ev": 2.12}, {"charges": "+3/+1", "above_valence_edge_in_hse06_ev": null, "below_conduction_edge_in_hse06_ev": null, "notes_on_hse06": ["Here there is no value, as our model of point charges can't reliably place the carriers of charge +3."]}, {"charges": "+1/−1", "above_valence_edge_in_hse06_ev": 3.43, "below_conduction_edge_in_hse06_ev": 2.42, "above_valence_edge_in_r2scan_ev": 2.51}], "vertical_levels": [{"from_charge": "0", "to_charge": "+1", "above_valence_edge_in_hse06_ev": 1.43, "below_conduction_edge_in_hse06_ev": 4.42}, {"from_charge": "0", "to_charge": "−1", "above_valence_edge_in_hse06_ev": 4.37, "below_conduction_edge_in_hse06_ev": 1.49}, {"from_charge": "−1", "to_charge": "0", "above_valence_edge_in_hse06_ev": 1.93, "below_conduction_edge_in_hse06_ev": 3.92}], "u_by_charge_in_hse06_ev": {"0": -0.75}, "states_in_hse06": [{"charge": "+3", "unpaired_electrons": 0, "carriers": "some trapped elsewhere in the film", "lowest_of_the_charges_tried_at_fermi_levels": "unknown, as one charge has no reliable energy", "bonds_of_the_added_Au": "O at 2.04, O at 2.06 Å", "new_bonds_between_anions": ["O79–O87 at 1.46 Å"], "trapped_pairs": [{"what": "two holes, in a new bond", "mainly_on": [{"atom": "O79", "from_the_added_atom_angstrom": 5.1, "bonds": "O at 1.46, Hf at 2.13, Hf at 2.33, Hf at 2.46 Å"}, {"atom": "O87", "from_the_added_atom_angstrom": 6.5, "bonds": "O at 1.46, Hf at 2.14, Hf at 2.17, Hf at 2.28 Å"}]}], "other_minima": [{"uncorrected_energy_over_this_in_hse06_ev": 0.9, "unpaired_electrons": 0}, {"uncorrected_energy_over_this_in_hse06_ev": 1.6, "unpaired_electrons": 2}, {"uncorrected_energy_over_this_in_hse06_ev": 1.94, "unpaired_electrons": 0, "carriers": "on or beside the defect"}, {"uncorrected_energy_over_this_in_hse06_ev": 3.7, "unpaired_electrons": 2}], "unpaired_electrons_tried_in_either_method": [0, 2], "starts": {"HSE06": 7, "r²SCAN": 23}, "largest_force_ev_per_angstrom": 0.043, "relaxed_positions_of_atoms_that_moved_over_0.15_angstrom": {"Hf1": [4.69, 9.28, 5.31], "Hf2": [11.41, 11.08, 1.49], "Hf5": [11.17, 4.01, 5.52], "Hf7": [7.0, 9.41, 3.42], "Hf8": [7.89, 3.94, 1.29], "Hf9": [5.45, 0.67, 5.18], "Hf10": [8.38, 10.47, 6.12], "Hf11": [10.65, 2.55, 1.46], "Hf14": [5.95, 4.07, 4.78], "Hf15": [1.26, 3.28, 7.98], "Hf16": [9.91, 3.85, 9.19], "Hf17": [9.01, 1.02, 3.84], "Hf18": [2.89, 3.65, 4.59], "O19": [5.12, 11.13, 8.76], "O20": [6.91, 2.56, 5.84], "O21": [8.07, 9.59, 10.65], "O22": [9.7, 3.34, 11.21], "O23": [4.64, 1.39, 2.19], "O24": [4.5, 2.34, 4.71], "O25": [8.56, 10.72, 4.11], "O28": [5.44, 8.1, 3.53], "O29": [8.66, 6.97, 6.61], "O30": [4.13, 6.96, 1.23], "O31": [2.03, 2.87, 10.5], "O32": [10.06, 10.83, 9.35], "O34": [11.06, 6.8, 7.53], "O36": [0.44, 4.36, 0.96], "O37": [4.46, 4.35, 6.17], "O38": [-0.14, 2.0, 8.7], "O39": [9.48, 2.85, 5.24], "O41": [4.46, 1.96, 10.59], "O42": [2.22, 6.74, 7.48], "O44": [2.38, 2.56, 3.02], "O45": [0.7, 8.08, 9.21], "O46": [8.82, 2.23, 2.21], "O47": [6.85, 9.23, 5.56], "O48": [9.19, 5.64, 8.93], "O49": [2.37, 0.94, 0.92], "O50": [6.39, 3.49, 2.83], "O51": [1.24, 4.96, 4.28], "O52": [9.63, 10.43, 1.21], "O53": [10.8, 0.85, 2.89], "O54": [6.89, 1.12, 3.54], "O55": [7.01, 10.6, 1.78], "O56": [10.48, 7.09, 2.26], "O57": [4.04, 11.15, 6.1], "O58": [3.99, 7.19, 5.49], "O59": [7.47, 5.28, 5.01], "O60": [8.37, 5.75, 13.06], "O61": [7.13, 4.31, 10.84], "O62": [2.57, 5.53, 10.96], "O63": [4.66, 6.19, 7.95], "O66": [6.59, 0.04, 6.76], "O68": [2.82, -0.04, 3.35], "O69": [2.44, 0.59, 9.45], "O70": [3.03, 4.02, 8.27], "O72": [0.82, 10.26, 10.68], "O74": [7.1, 1.1, 9.21], "O75": [5.62, 3.72, 8.54], "O76": [7.76, 10.37, 8.23], "O77": [4.22, 5.05, 3.76], "O78": [1.47, 3.01, 5.96], "O79": [9.89, 4.41, 2.64], "O80": [8.46, 7.46, 3.96], "O81": [10.2, 5.69, 4.86], "O82": [0.46, 4.54, 9.53], "O83": [11.09, 4.16, 7.47], "O84": [5.49, 10.7, 4.02], "O85": [8.12, 8.43, 1.75], "O86": [9.27, 8.31, 8.73], "O87": [10.89, 3.6, 3.3], "O89": [1.0, 9.98, 2.43], "Si92": [8.43, 2.33, 6.41], "Si93": [3.73, 7.2, 7.11], "Si97": [6.57, -0.15, 8.39], "Si98": [2.58, 6.83, 0.76], "Si99": [9.51, 6.91, 8.0], "Si100": [2.94, 1.53, 10.69], "Si101": [0.87, 7.6, 7.68], "Si102": [1.47, 4.37, 10.79], "Si103": [8.88, 7.12, 2.37], "Si105": [8.69, 6.32, 5.14], "Si106": [8.89, 9.76, 9.29], "Si107": [8.15, 9.89, 0.94], "Au109": [5.76, 5.65, 11.56]}}, {"charge": "+2", "unpaired_electrons": 1, "carriers": "some trapped elsewhere in the film", "lowest_of_the_charges_tried_at_fermi_levels": "unknown, as one charge has no reliable energy", "formation_energy_in_r2scan_ev": -1.0, "correction_included_in_hse06_ev": 1.12, "bonds_of_the_added_Au": "O at 2.04, O at 2.07 Å", "atoms_with_most_spin": [{"atom": "O79", "spin": 0.67, "from_the_added_atom_angstrom": 4.8, "bonds": "Hf at 2.14, Hf at 2.16, Hf at 2.33 Å"}, {"atom": "O87", "spin": 0.19, "from_the_added_atom_angstrom": 6.8, "bonds": "Hf at 2.07, Hf at 2.08, Hf at 2.15 Å"}, {"atom": "O60", "spin": 0.12, "from_the_added_atom_angstrom": 2.9, "bonds": "Si at 1.60, Hf at 2.02 Å"}], "other_minima": [{"uncorrected_energy_over_this_in_hse06_ev": 0.31, "unpaired_electrons": 1}, {"uncorrected_energy_over_this_in_hse06_ev": 0.58, "unpaired_electrons": 1, "carriers": "on or beside the defect"}], "unpaired_electrons_tried_in_either_method": [1], "starts": {"HSE06": 3, "r²SCAN": 22}, "largest_force_ev_per_angstrom": 0.036, "relaxed_positions_of_atoms_that_moved_over_0.15_angstrom": {"Hf1": [4.67, 9.29, 5.3], "Hf2": [11.38, 11.12, 1.51], "Hf5": [11.21, 3.91, 5.42], "Hf7": [6.97, 9.41, 3.41], "Hf8": [7.92, 3.98, 1.27], "Hf9": [5.45, 0.68, 5.17], "Hf10": [8.36, 10.46, 6.11], "Hf13": [0.04, 5.49, 2.64], "Hf14": [5.95, 4.05, 4.76], "Hf15": [1.25, 3.25, 7.92], "Hf16": [9.93, 3.83, 9.18], "Hf17": [9.0, 1.04, 3.87], "Hf18": [2.89, 3.69, 4.55], "O19": [5.11, 11.11, 8.77], "O20": [6.88, 2.53, 5.84], "O21": [8.08, 9.55, 10.64], "O22": [9.69, 3.32, 11.17], "O23": [4.69, 1.33, 2.17], "O24": [4.51, 2.35, 4.69], "O25": [8.53, 10.72, 4.11], "O28": [5.4, 8.11, 3.52], "O29": [8.69, 6.93, 6.57], "O30": [4.08, 6.97, 1.23], "O31": [2.06, 2.89, 10.48], "O32": [10.06, 10.82, 9.36], "O34": [11.08, 6.79, 7.53], "O36": [0.42, 4.36, 0.9], "O37": [4.46, 4.36, 6.14], "O38": [-0.14, 1.99, 8.7], "O39": [9.44, 2.83, 5.21], "O40": [4.09, 8.82, 7.26], "O41": [4.48, 1.95, 10.57], "O42": [2.23, 6.77, 7.52], "O44": [2.49, 2.62, 2.95], "O45": [0.67, 8.09, 9.22], "O46": [8.81, 2.28, 2.27], "O47": [6.83, 9.21, 5.54], "O48": [9.2, 5.63, 8.91], "O49": [2.41, 0.95, 0.9], "O50": [6.38, 3.49, 2.8], "O52": [9.59, 10.52, 1.17], "O53": [10.76, 0.83, 2.93], "O54": [6.89, 1.12, 3.54], "O55": [6.96, 10.59, 1.75], "O56": [10.47, 7.06, 2.23], "O57": [4.02, 11.16, 6.1], "O58": [3.95, 7.21, 5.48], "O59": [7.48, 5.23, 5.01], "O60": [8.25, 5.88, 12.87], "O61": [7.09, 4.34, 10.83], "O62": [2.54, 5.55, 10.92], "O63": [4.67, 6.18, 7.92], "O65": [1.83, 8.16, 0.24], "O66": [6.57, 0.01, 6.75], "O68": [2.8, 0.0, 3.35], "O69": [2.44, 0.59, 9.45], "O70": [3.01, 4.04, 8.22], "O74": [7.09, 1.09, 9.19], "O75": [5.59, 3.71, 8.51], "O76": [7.75, 10.36, 8.24], "O77": [4.25, 5.08, 3.74], "O78": [1.5, 2.95, 5.91], "O79": [9.68, 4.57, 2.37], "O80": [8.45, 7.38, 3.92], "O81": [10.2, 5.62, 4.8], "O82": [0.46, 4.53, 9.47], "O83": [11.09, 4.09, 7.41], "O84": [5.48, 10.71, 4.02], "O85": [8.17, 8.5, 1.79], "O86": [9.26, 8.31, 8.68], "O87": [11.25, 3.42, 3.4], "O89": [0.98, 10.02, 2.44], "Si91": [3.1, 1.24, 2.37], "Si92": [8.41, 2.32, 6.42], "Si93": [3.73, 7.22, 7.11], "Si96": [6.18, 1.92, 2.27], "Si97": [6.57, -0.16, 8.38], "Si98": [2.52, 6.82, 0.76], "Si99": [9.52, 6.88, 7.97], "Si100": [2.96, 1.54, 10.68], "Si101": [0.87, 7.61, 7.69], "Si102": [1.46, 4.37, 10.74], "Si103": [8.87, 7.11, 2.32], "Si105": [8.71, 6.26, 5.1], "Si106": [8.89, 9.74, 9.28], "Si107": [8.14, 9.92, 0.93], "Au109": [5.72, 5.66, 11.56]}}, {"charge": "+1", "unpaired_electrons": 0, "carriers": "on or beside the defect", "lowest_of_the_charges_tried_at_fermi_levels": "unknown, as one charge has no reliable energy", "formation_energy_in_r2scan_ev": -0.62, "correction_included_in_hse06_ev": 0.42, "bonds_of_the_added_Au": "O at 2.03, O at 2.04 Å", "other_minima": [{"uncorrected_energy_over_this_in_hse06_ev": 0.07, "unpaired_electrons": 0}], "unpaired_electrons_tried_in_either_method": [0, 2], "starts": {"HSE06": 2, "r²SCAN": 15}, "largest_force_ev_per_angstrom": 0.042, "relaxed_positions_of_atoms_that_moved_over_0.15_angstrom": {"Hf8": [7.82, 3.93, 1.16], "Hf11": [10.58, 2.58, 1.56], "Hf15": [1.25, 3.35, 7.74], "Hf16": [9.92, 4.41, 9.18], "O20": [7.44, 2.65, 5.51], "O22": [9.65, 3.23, 11.25], "O23": [4.6, 1.35, 2.3], "O29": [8.84, 7.22, 6.18], "O30": [4.19, 6.91, 1.29], "O31": [2.3, 2.91, 10.42], "O32": [10.1, 10.84, 9.18], "O34": [10.85, 6.85, 7.81], "O36": [0.43, 4.23, 0.83], "O38": [0.22, 1.9, 8.5], "O41": [4.53, 1.61, 10.75], "O48": [8.67, 5.72, 8.36], "O49": [2.27, 1.01, 1.01], "O56": [10.88, 6.87, 1.6], "O59": [7.7, 5.42, 4.57], "O60": [10.11, 5.78, 10.59], "O61": [7.05, 4.3, 10.7], "O62": [2.6, 5.52, 10.99], "O65": [1.96, 8.17, 0.29], "O67": [0.94, 8.69, 6.66], "O79": [8.65, 5.61, 1.67], "O82": [0.68, 4.51, 9.38], "O83": [11.14, 4.32, 7.37], "O85": [8.72, 7.92, 0.36], "O86": [8.88, 8.5, 8.43], "O88": [8.92, 2.98, 7.95], "Si92": [8.7, 2.34, 6.52], "Si98": [2.64, 6.82, 0.78], "Si99": [9.24, 7.07, 7.73], "Si100": [2.97, 1.45, 10.75], "Si102": [1.55, 4.32, 10.73], "Si103": [9.55, 6.59, 0.73], "Au109": [5.78, 5.64, 11.55]}}, {"charge": "0", "unpaired_electrons": 1, "carriers": "on or beside the defect", "lowest_of_the_charges_tried_at_fermi_levels": "unknown, as one charge has no reliable energy", "formation_energy_in_r2scan_ev": 2.28, "bonds_of_the_added_Au": "O at 2.34, Hf at 2.92, Hf at 3.12 Å", "atoms_with_most_spin": [{"atom": "Au109", "spin": 0.52}, {"atom": "O61", "spin": 0.12, "from_the_added_atom_angstrom": 2.8, "bonds": "Hf at 2.05, Hf at 2.08, Hf at 2.10 Å"}], "unpaired_electrons_tried_in_either_method": [1], "starts": {"HSE06": 1, "r²SCAN": 19}, "largest_force_ev_per_angstrom": 0.042, "relaxed_positions_of_atoms_that_moved_over_0.15_angstrom": {"O74": [6.75, 1.48, 8.7], "O79": [8.49, 5.63, 1.49], "Au109": [5.73, 5.29, 11.7]}}, {"charge": "−1", "unpaired_electrons": 0, "carriers": "on or beside the defect", "lowest_of_the_charges_tried_at_fermi_levels": "unknown, as one charge has no reliable energy", "formation_energy_in_r2scan_ev": 4.39, "correction_included_in_hse06_ev": -0.11, "bonds_of_the_added_Au": "Hf at 2.79, Hf at 2.80 Å", "unpaired_electrons_tried_in_either_method": [0], "starts": {"HSE06": 1, "r²SCAN": 20}, "largest_force_ev_per_angstrom": 0.015, "relaxed_positions_of_atoms_that_moved_over_0.15_angstrom": {"Hf4": [5.96, 2.72, 10.12], "Hf8": [7.79, 3.85, 1.0], "Hf16": [9.4, 4.33, 9.23], "O23": [4.61, 1.35, 2.37], "O29": [8.82, 7.33, 6.13], "O31": [2.46, 2.84, 10.8], "O34": [10.8, 6.95, 7.72], "O48": [8.52, 5.86, 8.3], "O50": [6.36, 3.42, 2.78], "O61": [7.73, 3.81, 10.16], "O62": [2.83, 5.52, 11.2], "O70": [3.08, 4.09, 6.92], "O74": [6.74, 1.52, 8.73], "O75": [4.71, 3.67, 8.92], "O79": [8.53, 5.6, 1.47], "O83": [11.06, 4.39, 7.36], "O88": [8.88, 2.94, 7.77], "Au109": [5.54, 4.93, 11.78]}}]}